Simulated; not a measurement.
{"formula": "Pb4Ga4GeS12", "space_group": "P-42_1c", "property": "the gap and the moments in a hybrid functional", "method": {"name": "a hybrid functional, starting from the crystal as relaxed in r²SCAN", "program": "dft", "settings": {"hybrid": "r2SCANh"}, "run_in": "r²SCANh", "as_run": ["The DFT code calculated the crystal as relaxed in r²SCAN, with no atom moved, in r²SCANh, which has 10% exact exchange at every range, with the rest of exchange and correlation from r²SCAN."], "in_general": "Bands and any moments are made self-consistent in the hybrid from the ground state's magnetic order, with atoms held and without spin–orbit coupling. The less a crystal screens, the more exact exchange it needs. In our tests against 125 nonmagnetic solids' measured gaps, HSE06 was mostly nearer where PBE0 gave under 5 eV, which averaged 0.5 too wide. PBE0 was nearer above. Beyond 6.5 eV both fell short. The DFT code gives the levels and the moments, and our own scripts find the band edges among them.", "caveats": ["Spin–orbit coupling, which is left out, may narrow this gap. In our tests on 186 insulators with lead, pooled over methods from PBE and r²SCAN to hybrids and G₀W₀, it took 0.3 eV off the gap in the median, and up to 1.4."]}, "notes": ["The DFT code calculated the crystal as relaxed in r²SCAN, with no atom moved, in r²SCANh, which has 10% exact exchange at every range, with the rest of exchange and correlation from r²SCAN."], "structure": {"cell": {"a": 12.782, "c": 6.21}, "sites": [["Pb", "8e", 0.0079, 0.3166, 0.4057], ["Ga", "8e", 0.148, 0.764, 0.957], ["Ge", "2a", 0, 0, 0], ["S", "8e", 0.019, 0.6406, 0.9652], ["S", "8e", 0.0923, 0.0966, 0.2294], ["S", "8e", 0.1898, 0.7943, 0.3092]], "relaxed_in": "r²SCAN", "starting_structure": "a measured one from the Crystallography Open Database"}, "values": {"band_gap_by_r²SCANh_in_eV": 3.21}, "notes_on_the_results": {"notes": ["Band gap (r²SCANh): 3.21 eV, indirect, from M to A. The least direct gap is 3.33 eV, at A. Spin–orbit coupling, which is left out, may narrow this gap. In our tests on 186 insulators with lead, pooled over methods from PBE and r²SCAN to hybrids and G₀W₀, it took 0.3 eV off the gap in the median, and up to 1.4. r²SCAN's own gap is 2.68 eV, and its least direct gap is 2.80 eV."]}, "run_times": {"this_calculation": ["r²SCANh single point with band energies (42 atoms, 6 k-points, bands at 4 k-points): 42 s on 32 vCPUs (AMD EPYC)."]}}